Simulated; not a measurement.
{"formula": "TlSrI3", "space_group": "Cmcm", "property": "electric field gradients and quadrupole couplings", "method": {"name": "r²SCAN+rVV10", "program": "dft", "known_error": "In our tests on 74 crystals, 83 quadrupole couplings of various elements lay typically 10% from the measured ones, and within 25% four times in five, though small ones can be far off."}, "notes": ["The gradients are for atoms at rest. Vzz is the tensor's principal value of largest size. A coupling is the size of eQVzz/h, for the isotope's tabulated quadrupole moment Q (Stone, IAEA, INDC(NDS)-0833, 2021). A site's number counts its element's sites in the structure's order.", "Spin–orbit coupling is left out, which can move the gradients at and beside Tl and I. In our tests it moved some heavy elements' by next to nothing, and Bi's in Bi₂Se₃ by over half.", "We haven't compared a gradient at Tl with measurement, so the known error doesn't cover it.", "The remaining notes are on the crystal's structure and ground state.", "Without spin–orbit coupling, the gap in r²SCAN+rVV10 of a halide of Tl or Pb is typically about 10% too narrow.", "With spin–orbit coupling a gap in r²SCAN+rVV10 is usually too narrow, so it needn't be nearer the real one than the gap without."], "caution": "The crystal's structure or ground state is in some doubt; see the notes after the results.", "values": {"sites": {"Tl": {"Vzz_1e21_V_per_m2": 6.25, "asymmetry": 0.43}, "Sr": {"Vzz_1e21_V_per_m2": 0.94, "asymmetry": 0.27, "isotope": "87Sr", "quadrupole_coupling_size_MHz": 6.92, "highest_NQR_line_MHz": 1.15}, "I1": {"Vzz_1e21_V_per_m2": -5.18, "asymmetry": 0.07, "Vzz_axis": "along a", "isotope": "127I", "quadrupole_coupling_size_MHz": 86.1, "highest_NQR_line_MHz": 25.8}, "I2": {"Vzz_1e21_V_per_m2": -9.94, "asymmetry": 0.06, "Vzz_axis": "at 76° to its shortest bond (to Sr)", "isotope": "127I", "quadrupole_coupling_size_MHz": 165, "highest_NQR_line_MHz": 49.6}}}, "structure": {"cell": {"a": 4.698, "b": 15.104, "c": 11.87}, "sites": [["Tl", "4c", 0, 0.2494, 0.25], ["Sr", "4a", 0, 0, 0], ["I", "4c", 0, 0.9158, 0.25], ["I", "8f", 0, 0.3569, 0.5603]], "relaxed_in": "r²SCAN+rVV10", "starting_structure": "a calculated one, made by putting other elements into a structure from the Materials Project or the Crystallography Open Database and relaxing it with the learned potential PET-OMat"}, "ground_state": {"method": "r²SCAN+rVV10", "program": "dft", "energy_above_hull_meV_per_atom": 11, "magnetic_order": "none"}, "notes_on_the_results": {"notes": ["By Löwdin's projections, I1's p orbital along the axis of Vzz holds 1.79 electrons, and the two across it 1.77 each on average; I2's p orbital along the axis of Vzz holds 1.83 electrons, and the two across it 1.76 each on average. These counts move charge from anions to cations, so they compare only between sites with like neighbours, and to about 0.03 electron. In our tests an imbalance of under 0.2 electron followed the gradient poorly.", "The remaining notes are on the crystal's structure and ground state.", "Learned potentials relaxed some other structures of this formula and put them higher, and DFT didn't calculate them, so one may still be lower."]}, "run_times": {"this_property": ["r²SCAN+rVV10 single point with electric field gradients (10 atoms, 96 k-points): 51 s on 4 vCPUs (Intel Xeon).", "r²SCAN+rVV10 single point (10 atoms, 96 k-points): 83 s on 4 vCPUs (Intel Xeon).", "Together these used 8.9 vCPU-minutes."]}}